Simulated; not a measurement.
{"fragment": "BH3", "formula": "BH3", "covered_by": "acac*, 4 in the cell, or 2.3 a nm²", "abbreviations": {"acac": "acetylacetonate, C5H7O2"}, "face": "Mo(110)", "about": "Part of a network of reactions for the thermal atomic layer deposition of Mo on itself. The slab was cut from the crystal at rev-vdW-DF2's lattice (a = 3.149 Å), and is 6.7 Å thick, with its lowest 50% of atoms held. In rev-vdW-DF2's tests of this slab with Cl, CO and an adatom, a finer k-mesh than the energies' moved an energy of adsorption by up to 0.03 eV (1.5%), a wider cell (where the site was the same) by 0.02 eV (0.8%), and more held layers by 0.02 eV (0.9%), where the percentages are of those energies' mean size. ", "method": "Plane-wave PAW DFT in our DFT code. rev-vdW-DF2 made the structures and vibrations, from starts that learned potentials proposed, and r²SCAN+rVV10, optB88-vdW and RPBE are single points on those structures. optB88-vdW is close kin to rev-vdW-DF2, so their agreement shows little. RPBE has no dispersion, so it binds large fragments too weakly, to the slab and to each other. A star marks what is adsorbed. Energies are electronic, with no zero-point energy unless they say so. PET-MAD ran with D3 dispersion. The slab is Mo100, with its lowest 50 atoms held, in a cell of 1.75 nm² by 25 Å, with a dipole correction. Its k-mesh is 2×2 shifted for structures and 3×3 for energies, which are extrapolated from a Gaussian smearing of 0.2 eV. Each energy had a search for lower electronic states. rev-vdW-DF2's also tested for a magnet, and the other methods have spin only where it found one. In a bond or a structure the slab's atoms are marked (s) and the layer's (l), and z is from the slab's highest atom under the layer alone. Atoms count as bonded within 1.22 times the sum of their covalent radii plus 0.1 Å, and hollows of different stacking aren't told apart. Wavenumbers are with the slab held still, so by the reduced mass the stretch of a bond to one of its atoms is too low, by up to about half where that atom is much the lighter. The layer is held still too, so the stretch of a heavy atom's bond to one of its light atoms can be several times too low. The layer's copies are spectators, and whatever the equation names is added to them. Every structure has that same count, which stay whole on the slab but are arranged anew, and its energy is taken against the layer alone, as its own search arranged it, which needn't be the lowest way. What is added can squeeze the spectators into the rest of a small cell, which can cost more than on a wide face at this coverage. Only a metal atom that is added, bare or in a complex, may bond to spectators, and not if one of its ligands is their like. Any other bond to one counts as another species, and so as another step. Whether such a layer would form, or last at a process's temperature, isn't tested here.", "the_layer_alone_in_rev-vdW-DF2": {"copies_by_their_bonds": {"C to 1 Mo (×2); C to 2 Mo; O to 2 Mo (×2)": 3, "C to 2 Mo (×3); O to 2 Mo; O to 3 Mo": 1}}, "known_errors": ["Against 9 binding energies of H, O and small molecules on Ru, Rh and Ir, derived from measurements, the mean absolute error was 0.33 eV (29% of the mean size) in rev-vdW-DF2, 0.49 (43%) in r²SCAN+rVV10, 0.33 (29%) in optB88-vdW and 0.29 (25%) in RPBE. In rev-vdW-DF2, all of them were too strong. RPBE's error is mostly that of NH₃ and two alkanes, which it binds too weakly or not at all. In rev-vdW-DF2, 7 differences between them of over 0.2 eV (0.61 on average) were 25% off, and 100% had the right sign. So rev-vdW-DF2 missed our pass mark (0.2 eV and 25%, with differences under 50% off and 85% right in sign). Trends between faces are barely tested. No measured case had a halogen, a precursor or a large ligand, or was on Mo or a compound.", "That check is of clean faces. Among spectators only two values were checked, water's binding among O on Ru and CO's barrier to burning among O on Rh (with 0.44 of a layer, against the measured 0.5), and the mean absolute error was 0.18 eV (20% of the mean size) in rev-vdW-DF2, 0.33 (37%) in r²SCAN+rVV10, 0.18 (21%) in optB88-vdW and 0.27 (30%) in RPBE. These are too few for a pass.", "A lower arrangement may exist. A fragment that is no step's reactant has seldom had such a start.", "Of 161 random states and tops on covered faces, a search twice as long from another seed found one lower by over 0.1 eV for 29 (18%), by 1.12 eV at most, and only a higher one for 25. It found one for 1 of the 2 that had none.", "In 14 random cases with no spin in the narrower cells, VASP's r²SCAN+rVV10 gave the saddles' heights over their two ends within 0.008 eV of this program's on average (1.0% of their mean size), and 0.04 eV at worst."], "search": "The learned potential PET-MAD relaxed 73 starts, and then 32 changes to the lowest. Some were set aside, as it bonded to a spectator (1 start). Another learned potential relaxed the lowest again. DFT relaxed 3 of the proposed structures.", "reaction": "BH3(g) → BH3*", "its_energy_eV": {"covered": {"rev-vdW-DF2": -2.94, "r²SCAN+rVV10": -3.22, "optB88-vdW": -2.73, "RPBE": -2.2, "range": "1.02 eV, 37% of their mean size (0.49 eV without RPBE)", "signs": "agree"}, "clean": {"rev-vdW-DF2": -2.97, "r²SCAN+rVV10": -3.18, "optB88-vdW": -2.81, "RPBE": -2.44}}, "rise_from_the_clean_face_eV": {"rev-vdW-DF2": 0.03, "r²SCAN+rVV10": -0.04, "optB88-vdW": 0.08, "RPBE": 0.24, "range": "0.28 eV, of values near zero (0.12 eV without RPBE)", "signs": "differ"}, "in_rev-vdW-DF2": {"bonded": "B to 3 Mo; H to 1 Mo (×3)", "bonded_on_the_clean_face": "B to 3 Mo; H to 1 Mo (×3)", "bonds_to_the_slab_Å": {"B1–Mo(s)": [2.27, 2.31, 2.32], "H2–Mo(s)": [2.03], "H3–Mo(s)": [2.04], "H4–Mo(s)": [1.97]}, "own_bonds_Å": {"B1–H2": 1.27, "B1–H3": 1.26, "B1–H4": 1.29}, "bader_charge_e": -0.74, "bader_charges_e": {"B1": 0.87, "H2": -0.55, "H3": -0.55, "H4": -0.52}, "work_function_eV": {"the_layer_alone": 3.74, "with_it": 3.69}, "wavenumbers_cm-1": "345 363 483 548 705 739 960 991 1207 1908 2022 2106", "to_the_nearest_spectators_Å": ["H3–H(l) 2.09", "H3–H(l) 2.61", "H4–H(l) 2.72"], "structure_Å": "B1 0.00 0.00 1.49; H2 0.12 1.19 1.92; H3 -1.05 -0.59 1.88; H4 1.03 -0.69 1.84; Mo(s) -1.43 -0.87 -0.10; Mo(s) 1.33 -0.93 -0.10; Mo(s) 0.26 1.73 -0.03; H(l) -2.51 -0.11 3.29; H(l) -2.40 -2.67 2.68; H(l) 2.89 -2.36 2.91"}, "notes": ["Some of the clean face's values are from a cell of another width."], "run_times": ["a search for a fragment's layers with the learned potential PET-MAD (212 atoms): 4,289 s on 16 vCPUs (AMD EPYC).", "anneals by molecular dynamics, and relaxations with a learned potential, and not DFT (156 atoms): 136 s on one shared H100.", "relaxations with a learned potential, and not DFT, 2 runs (156 to 160 atoms): 2 to 3 s each on one shared H100.", "rev-vdW-DF2 relaxation of a slab in our DFT code, 7 runs (156 to 160 atoms): 279 to 1,522 s each on 16 vCPUs (AMD EPYC, Intel Xeon).", "a run of our DFT code that needed more memory, 3 runs (156 to 160 atoms): 304 to 345 s each on 16 vCPUs (AMD EPYC, Intel Xeon).", "rev-vdW-DF2 single point on a slab in our DFT code, with a search for lower electronic states, 3 runs (156 to 160 atoms): 260 to 485 s each on 32 vCPUs (AMD EPYC).", "a search for a fragment's poses with the learned potential PET-MAD (104 atoms): 94 s on 16 vCPUs (AMD EPYC).", "a search for a fragment's poses among spectators with the learned potential PET-MAD (160 atoms): 1,351 s on 16 vCPUs (Intel Xeon).", "r²SCAN+rVV10 single point on a slab in our DFT code, with a search for lower electronic states, 2 runs (156 to 160 atoms): 350 to 420 s each on 16 vCPUs (AMD EPYC).", "optB88-vdW single point on a slab in our DFT code, with a search for lower electronic states, 2 runs (156 to 160 atoms): 167 to 179 s each on 16 vCPUs (AMD EPYC, Intel Xeon).", "RPBE single point on a slab in our DFT code, with a search for lower electronic states, 2 runs (156 to 160 atoms): 149 to 152 s each on 16 vCPUs (AMD EPYC, Intel Xeon).", "rev-vdW-DF2 single point on a slab in our DFT code, with a search for lower electronic states (156 atoms): 78 s on 16 vCPUs (AMD EPYC).", "rev-vdW-DF2 force constants of an adsorbate by finite differences in our DFT code (160 atoms): 947 s on 16 vCPUs (AMD EPYC)."]}